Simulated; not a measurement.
{"material": "amorphous SiO₂/largely crystalline HfO₂ with an oxide layer of 75% Nb and 25% La", "family": "dipole layers between amorphous silica and largely crystalline hafnia", "design": {"dopant": "Nb", "codopant": "La", "share": 25}, "added_cations_1e14_per_cm2": {"La": 1.81, "Nb": 5.44}, "method": "Learned potentials made this structure. NEP89 quenched the two films, and PET-MAD relaxed them, and then, with every mass set to 25 u, melted the middle of the stack at 5000 K, held it at 3200 K for 4.5 ps, cooled it to 1400 K in 9 ps and then to 100 K, and relaxed it. r²SCAN at 500 eV (PAW, Γ point, dipole correction) then relaxed it for up to 12 steps, towards 0.12 eV/Å. Atoms tagged 0 stayed where the potentials put them, and those tagged 2 moved as one body. The undoped stacks' and crystalline oxides' values were calculated beforehand in the DFT code, with the same PAW files. A threshold shift is the vacuum step of a blank, which is the same stack with a layer of HfO₂, less this stack's.", "check_against_measurements": "This method missed its check: for six elements, differences between mean shifts were 0.32 V off, where 0.25 was allowed and predicting no change gives 0.44. That supports a large change's direction, and not its size. The other quantities are unchecked. No measured shift was compared for Nb.", "limits": "There is no silicon channel, gate metal or fixed charge, and the layer was put at the interface by hand. The potentials have no explicit long-range electrostatics. PET-MAD's energies favour large dipoles more than r²SCAN's do, so it probably exaggerates differences between layers. The slab's free faces can set its gap. The melt's height is fixed by an assumed volume for each oxide, which the added thickness mostly repeats.", "note": "This is one small glass. Its step scatters from glass to glass by 0.6 to 1.2 V, depending on the layer, so only the mean of many is a prediction. A state's shares are as the DFT code divides it among the atoms, and another division would give other shares.", "zero_of_the_shifts": "The blank only adds HfO₂ to HfO₂, which should shift nothing, yet its vacuum step lies 0.26 ± 0.05 V from that of the stack with no layer, for an unknown cause. So the zero of these shifts is unsure by about that much, and those from the blank were mostly more negative than the measured ones. This layer's mean shift is negative from the blank and positive from the stack with no layer, so the calculation doesn't show which way it moves a threshold.", "threshold_shift_of_all_cells_V": {"mean": -0.256, "standard_error": 0.071, "cells": 127, "mean_from_the_stack_with_no_layer": 0.009}, "r2SCAN": {"vacuum_step_hafnia_less_silica_eV": -1.698, "slab_gap_eV": 3.713, "highest_filled_state_shares": {"O": 0.95, "Si": 0.02, "Hf": 0.01, "Nb": 0.0, "La": 0.02}, "lowest_empty_state_shares": {"O": 0.32, "Si": 0.01, "Hf": 0.03, "Nb": 0.62, "La": 0.01}, "threshold_shift_V": -0.198, "largest_force_left_eV_per_angstrom": 0.192, "dopants": {"La": {"effective_coordination_number": 5.5, "oxygen_bond_angstrom": 2.424, "share_of_its_oxygens_on_Si": 0.4, "share_of_its_oxygens_on_Hf": 0.5}, "Nb": {"effective_coordination_number": 4.96, "oxygen_bond_angstrom": 1.926, "share_of_its_oxygens_on_Si": 0.47, "share_of_its_oxygens_on_Hf": 0.5}}, "Si_O_Si_bridges": 39, "oxygens_on_one_Si": 19, "O_O_bonds": 0}, "structure_from_the_learned_potentials": {"cell_angstrom": [10.5, 10.5, 30.0], "elements": "O O O O Si Si O Si Si Si Si O O Si O O O O Si O O O Si O O O Si Si O Si Si Si Si O O O O Si O O O Si O Si O O O O Si O O O O O O Si Si O Si O O O O O Si O O O O Si O O Hf O O O O O O O O O O O O O O Hf O Hf O Hf O O Hf O O O O O Hf Hf O Hf O O O O O Hf O Hf Hf Hf O Hf O Hf O Hf O O O O O O Hf Hf Hf O Hf O O O Hf Hf Hf O O O O Hf Hf O O Nb La O O La O O O O O O O O O O O Nb Nb Nb O O O O Nb Nb", "tags": "11100110101111110100100100100100010101110111101110000011010011101010010111211112112221122211221212112121222222211222121212121112221211212112111211111111111111111111111111", "positions_angstrom": [[1.326, 6.103, 10.998], [1.918, 9.215, 17.079], [9.394, 7.656, 12.788], [1.158, 9.436, 7.411], [10.282, 9.322, 8.218], [8.108, 3.772, 11.877], [6.687, 4.068, 12.65], [3.871, 9.848, 6.726], [1.719, 3.035, 12.485], [7.702, 5.45, 6.677], [3.549, 0.349, 9.629], [3.629, 7.147, 10.364], [7.675, 9.172, 14.234], [4.89, 7.486, 17.492], [4.083, 10.236, 13.712], [6.112, 6.372, 17.67], [6.388, 6.367, 6.478], [1.954, 0.44, 10.085], [8.786, 3.986, 9.07], [4.925, 8.612, 6.556], [10.22, 4.591, 9.448], [4.45, 1.598, 9.047], [5.206, 7.167, 7.239], [0.056, 10.322, 12.131], [5.641, 7.363, 8.804], [8.546, 9.056, 5.638], [2.454, 7.185, 11.465], [4.771, 2.083, 7.534], [7.656, 3.997, 5.943], [1.204, 4.775, 10.058], [1.164, 9.407, 5.8], [3.706, 4.853, 8.134], [9.131, 0.048, 6.041], [4.788, 4.958, 9.352], [3.899, 6.18, 7.198], [7.842, 3.67, 10.313], [9.299, 10.493, 7.67], [8.833, 6.25, 13.404], [5.207, 1.979, 13.044], [4.863, 5.231, 13.833], [9.624, 7.906, 7.757], [0.983, 9.883, 10.863], [1.866, 8.686, 11.472], [9.423, 2.197, 13.672], [4.265, 0.173, 11.098], [0.422, 7.996, 5.391], [2.668, 1.731, 12.575], [5.832, 6.248, 11.379], [5.026, 6.44, 9.995], [3.931, 3.467, 7.302], [6.352, 2.299, 7.402], [4.395, 0.877, 6.491], [0.125, 0.099, 5.334], [2.744, 9.601, 5.541], [1.272, 5.399, 17.454], [1.386, 3.94, 16.714], [9.46, 7.758, 6.121], [7.571, 9.486, 17.072], [7.792, 2.586, 6.748], [8.871, 6.288, 5.901], [7.21, 6.473, 13.538], [8.686, 2.309, 12.221], [3.041, 7.012, 12.957], [8.246, 1.367, 5.758], [4.097, 0.892, 12.591], [8.867, 2.793, 7.959], [2.352, 4.433, 12.999], [2.251, 5.004, 8.833], [7.91, 5.144, 8.283], [6.068, 5.6, 12.836], [3.472, 9.816, 8.313], [10.412, 9.337, 9.797], [6.119, 2.836, 14.584], [4.758, 3.122, 16.079], [1.543, 9.465, 24.663], [8.622, 0.67, 19.058], [3.567, 7.417, 18.619], [6.246, 4.113, 18.743], [5.865, 9.526, 20.866], [6.786, 5.966, 24.666], [0.551, 9.41, 20.664], [3.81, 4.598, 18.704], [1.858, 7.714, 22.846], [9.601, 9.47, 24.614], [9.597, 5.974, 24.621], [5.631, 8.468, 18.689], [0.582, 2.27, 20.866], [5.638, 0.717, 24.235], [4.388, 4.224, 22.653], [8.23, 5.97, 23.144], [3.244, 9.276, 20.807], [4.7, 7.842, 20.511], [4.388, 0.717, 22.648], [7.114, 4.219, 22.85], [7.596, 5.856, 19.162], [7.113, 0.718, 22.85], [3.357, 5.999, 20.956], [4.344, 5.977, 24.611], [5.901, 6.084, 20.448], [9.051, 5.024, 12.31], [5.642, 4.218, 24.238], [4.779, 0.789, 20.515], [7.112, 7.719, 22.853], [4.804, 4.34, 20.489], [1.861, 0.717, 22.846], [9.64, 0.718, 22.66], [9.6, 2.468, 24.615], [6.787, 9.469, 24.666], [1.858, 4.221, 22.841], [2.976, 9.466, 23.13], [4.345, 9.469, 24.603], [9.896, 0.606, 20.588], [1.966, 9.485, 19.044], [0.395, 0.716, 24.241], [9.639, 4.221, 22.661], [5.638, 7.718, 24.239], [6.703, 4.548, 15.776], [0.396, 4.217, 24.242], [8.555, 6.009, 21.019], [0.393, 7.715, 24.244], [8.717, 5.719, 17.351], [1.542, 5.963, 24.664], [8.514, 9.46, 21.01], [1.543, 2.47, 24.657], [3.309, 0.714, 19.105], [3.311, 2.537, 20.886], [7.448, 2.395, 19.284], [2.978, 5.968, 23.133], [8.228, 9.468, 23.142], [4.345, 2.469, 24.602], [10.137, 4.169, 20.703], [6.787, 2.468, 24.662], [2.004, 2.722, 17.579], [0.865, 7.638, 18.933], [8.23, 2.468, 23.141], [9.911, 7.71, 20.566], [2.977, 2.47, 23.128], [6.127, 0.794, 18.979], [8.543, 2.357, 21.044], [9.64, 7.715, 22.66], [2.406, 4.136, 15.49], [2.076, 5.952, 19.293], [7.29, 9.58, 19.266], [4.387, 7.717, 22.65], [4.973, 8.583, 16.195], [8.596, 4.154, 16.298], [10.472, 7.27, 16.641], [1.417, 3.403, 10.922], [4.151, 6.127, 16.394], [2.679, 9.023, 14.947], [8.481, 7.759, 19.072], [1.394, 4.065, 19.618], [7.987, 2.761, 17.287], [8.337, 3.089, 14.536], [0.193, 8.962, 14.824], [9.332, 0.731, 14.273], [0.579, 6.017, 20.773], [0.422, 2.732, 13.425], [9.425, 5.891, 14.849], [6.374, 1.015, 15.411], [8.767, 4.142, 19.305], [1.972, 2.192, 19.404], [9.55, 9.439, 13.542], [6.558, 9.711, 15.624], [0.815, 0.699, 18.978], [1.839, 6.794, 15.169], [5.842, 2.577, 20.718], [10.419, 3.548, 16.207], [2.985, 5.555, 14.384], [5.102, 4.612, 17.126]]}, "structure_after_r2SCAN": {"cell_angstrom": [10.5, 10.5, 30.0], "elements": "O O O O Si Si O Si Si Si Si O O Si O O O O Si O O O Si O O O Si Si O Si Si Si Si O O O O Si O O O Si O Si O O O O Si O O O O O O Si Si O Si O O O O O Si O O O O Si O O Hf O O O O O O O O O O O O O O Hf O Hf O Hf O O Hf O O O O O Hf Hf O Hf O O O O O Hf O Hf Hf Hf O Hf O Hf O Hf O O O O O O Hf Hf Hf O Hf O O O Hf Hf Hf O O O O Hf Hf O O Nb La O O La O O O O O O O O O O O Nb Nb Nb O O O O Nb Nb", "tags": "11100110101111110100100100100100010101110111101110000011010011101010010111211112112221122211221212112121222222211222121212121112221211212112111211111111111111111111111111", "positions_angstrom": [[1.358, 6.024, 10.987], [2.536, 8.937, 17.249], [9.889, 7.297, 12.864], [1.158, 9.436, 7.411], [10.282, 9.322, 8.218], [8.282, 3.54, 11.896], [6.897, 3.881, 12.744], [3.871, 9.848, 6.726], [1.894, 2.95, 12.34], [7.702, 5.45, 6.677], [3.649, 0.316, 9.643], [3.941, 6.69, 10.74], [8.286, 8.668, 14.473], [5.655, 7.143, 17.643], [3.862, 10.235, 13.596], [6.896, 6.034, 17.8], [6.388, 6.367, 6.478], [2.085, 0.468, 10.151], [8.786, 3.986, 9.07], [4.925, 8.612, 6.556], [10.222, 4.592, 9.425], [4.45, 1.598, 9.047], [5.206, 7.167, 7.239], [0.598, 9.899, 12.242], [5.641, 7.363, 8.804], [8.546, 9.056, 5.638], [2.542, 7.047, 11.424], [4.771, 2.083, 7.534], [7.656, 3.997, 5.943], [1.203, 4.732, 10.031], [1.164, 9.407, 5.8], [3.706, 4.853, 8.134], [9.131, 0.048, 6.041], [4.914, 4.876, 9.236], [3.899, 6.18, 7.198], [7.92, 3.582, 10.345], [9.299, 10.493, 7.67], [9.2, 5.932, 13.439], [5.613, 1.612, 13.188], [5.036, 5.5, 13.601], [9.624, 7.906, 7.757], [1.211, 9.737, 10.75], [2.21, 8.488, 10.805], [9.7, 1.815, 13.516], [4.482, 0.102, 11.049], [0.422, 7.996, 5.391], [3.176, 1.999, 12.341], [6.338, 6.014, 11.204], [5.279, 6.273, 9.989], [3.931, 3.467, 7.302], [6.352, 2.299, 7.402], [4.395, 0.877, 6.491], [0.125, 0.099, 5.334], [2.744, 9.601, 5.541], [1.963, 5.067, 17.565], [2.084, 3.671, 16.714], [9.46, 7.758, 6.121], [8.48, 9.139, 17.247], [7.792, 2.586, 6.748], [8.871, 6.288, 5.901], [7.588, 6.248, 13.501], [8.833, 2.045, 12.15], [2.764, 7.066, 13.023], [8.246, 1.367, 5.758], [4.322, 0.842, 12.535], [8.867, 2.793, 7.959], [2.242, 4.408, 12.987], [2.251, 5.004, 8.833], [7.91, 5.144, 8.283], [6.402, 5.48, 12.743], [3.472, 9.816, 8.313], [10.442, 9.437, 9.8], [6.608, 2.398, 14.721], [5.323, 2.804, 16.199], [2.427, 9.112, 24.77], [9.44, 0.339, 19.17], [4.34, 7.155, 18.8], [6.984, 3.762, 18.822], [6.72, 9.18, 20.992], [7.669, 5.614, 24.773], [1.399, 9.07, 20.776], [4.549, 4.245, 18.836], [2.741, 7.362, 22.954], [10.484, 9.117, 24.721], [10.481, 5.621, 24.728], [6.454, 8.119, 18.823], [1.452, 1.922, 20.962], [6.522, 0.364, 24.342], [5.272, 3.871, 22.76], [9.114, 5.617, 23.251], [4.114, 8.982, 20.953], [5.533, 7.496, 20.641], [5.271, 0.364, 22.755], [7.997, 3.866, 22.958], [8.377, 5.498, 19.265], [7.996, 0.365, 22.957], [4.171, 5.65, 21.064], [5.227, 5.624, 24.718], [6.711, 5.732, 20.555], [9.336, 4.695, 12.345], [6.526, 3.866, 24.345], [5.598, 0.431, 20.602], [7.996, 7.366, 22.96], [5.603, 3.97, 20.578], [2.745, 0.364, 22.953], [10.524, 0.365, 22.767], [10.483, 2.115, 24.722], [7.67, 9.116, 24.773], [2.742, 3.868, 22.948], [3.859, 9.113, 23.237], [5.228, 9.116, 24.71], [10.741, 0.28, 20.687], [2.782, 9.142, 19.193], [1.279, 0.364, 24.348], [10.523, 3.868, 22.768], [6.521, 7.365, 24.346], [7.279, 4.201, 15.818], [1.28, 3.864, 24.349], [9.387, 5.663, 21.118], [1.277, 7.362, 24.352], [9.415, 5.308, 17.416], [2.426, 5.61, 24.772], [9.376, 9.097, 21.109], [2.426, 2.117, 24.764], [4.126, 0.376, 19.174], [4.149, 2.206, 20.944], [8.258, 2.058, 19.358], [3.862, 5.615, 23.24], [9.112, 9.116, 23.249], [5.229, 2.116, 24.709], [10.94, 3.805, 20.797], [7.67, 2.115, 24.769], [2.677, 2.43, 17.588], [1.645, 7.29, 19.051], [9.114, 2.115, 23.248], [10.741, 7.349, 20.672], [3.861, 2.117, 23.235], [6.944, 0.426, 19.068], [9.41, 2.021, 21.138], [10.524, 7.362, 22.767], [3.065, 3.958, 15.444], [2.86, 5.599, 19.389], [8.127, 9.231, 19.398], [5.271, 7.364, 22.757], [5.733, 8.288, 16.372], [9.254, 3.841, 16.246], [11.053, 7.005, 16.861], [1.465, 3.338, 10.827], [4.885, 5.888, 16.652], [3.294, 8.802, 15.151], [9.325, 7.38, 19.142], [2.168, 3.72, 19.702], [8.724, 2.472, 17.335], [8.792, 2.72, 14.536], [0.741, 8.694, 14.987], [9.562, 0.346, 14.108], [1.402, 5.658, 20.891], [0.707, 2.291, 13.234], [9.812, 5.542, 14.868], [6.934, 0.601, 15.533], [9.54, 3.797, 19.413], [2.782, 1.875, 19.433], [10.11, 9.038, 13.643], [7.333, 9.34, 15.885], [1.634, 0.373, 19.074], [2.432, 6.559, 15.439], [6.689, 2.222, 20.809], [11.108, 3.328, 16.147], [3.204, 5.424, 14.219], [5.809, 4.324, 17.212]]}, "run_times": ["melt and quench of 2 cells with the learned potential PET-MAD, 64 runs (170 atoms): 2,543 to 5,488 s each on 4 vCPUs (AMD EPYC, Intel Xeon).", "r²SCAN relaxation, 128 runs (170 atoms): 110 to 845 s each on 16 vCPUs (AMD EPYC, Intel Xeon).", "HSE06 single point, 4 runs (170 atoms): 463 to 545 s each on 16 vCPUs (AMD EPYC)."]}